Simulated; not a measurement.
{"formula": "CsPu2F8", "space_group": "C2/m", "property": "orbital make-up of the electronic states", "method": {"name": "r²SCAN+U (U = 1 eV on Pu), with Löwdin's projections of the states", "program": "dft", "known_error": "We haven't tested it with a U on an f shell, and without a U another choice of orbitals often changes a share by 10 to 60% of itself, and typically moves a centre by 0.1 eV, or by 0.3 for an early metal's d and 0.7 for a metal's p."}, "notes": ["The DFT code projects the states on free atoms' orbitals, made orthogonal by Löwdin's method, and our own script averages over energy, so counts and shares are approximate.", "A shell's centre is the mean energy of the middle 80% of its filled states, over all its element's atoms, and its marks are the means around their 10% and 90% points. Its count includes its share of the bonds, so a formally empty shell has one too.", "What a shell has below the lowest energy that is counted, as in the 2s bands of N, O and F, is left out, so its count can be short.", "Energies are from the Fermi level, and states are counted down to −12 eV, or −17 for Cs 5p. A shell may have gaps between its marks, so its centre is a mean and needn't be a level. Weight in a distant band can pull a mark far out, and the centre too.", "The U lowers the filled states of the shell that it acts on and raises the empty ones, so these figures depend on its size.", "In reality the 5f states of Pu are much changed by spin–orbit coupling and by correlation, which are left out, so their figures are only a rough guide.", "Densities of states are of both spins, and are converged to about 5%, except beside narrow peaks and in dips. Those at the Fermi level are averaged over about 0.1 eV, so beside a steep edge they take in its tail.", "The empty d shell of Cs isn't projected on, though those of Ca, Sr and Ba are. So the other atoms' figures take in part of that weight, and can read up to about a fifth higher than they would beside one of those three.", "The rest of the states lies in shells that aren't named, such as most elements' outer s, or in no orbital, as between the atoms. Most metals' empty p shells aren't projected on, so their neighbours' counts and shares take in part of that weight.", "The d shell of Pu is wide enough to take in part of the neighbours' states, so its weight in the filled states and at the Fermi level can be too high.", "These states are calculated without spin–orbit coupling, which would split Cs 5p.", "The remaining notes are on the crystal's structure and ground state.", "r²SCAN+U can choose the wrong magnetic order, or give one to a crystal that really has none."], "caution": "The crystal's structure or ground state is in some doubt; see the notes after the results.", "values": {"filled_shells": {"Cs 5p": {"electrons_per_atom": 5.9, "centre_eV": -7.28, "lower_mark_eV": -7.7, "upper_mark_eV": -5.1}, "Pu 6d": {"electrons_per_atom": 1.0, "centre_eV": -6.01, "lower_mark_eV": -7.1, "upper_mark_eV": -5.0}, "Pu 5f": {"electrons_per_atom": 4.8, "centre_eV": -2.25, "lower_mark_eV": -4.9, "upper_mark_eV": -0.8}, "F 2p": {"electrons_per_atom": 5.5, "centre_eV": -5.1, "lower_mark_eV": -6.4, "upper_mark_eV": -4.2}}, "states_at_the_fermi_level_per_eV_per_atom": 0.69, "mean_states_per_eV_per_atom_in_ranges_from_the_fermi_level": {"−1.5 to 0 eV": 0.062, "−0.3 to 0 eV": 0.31, "0 to 0.3 eV": 0.3, "0 to 1.5 eV": 0.3}, "shares_at_the_fermi_level_percent": {"Pu 5f": 94, "F 2p": 4, "Pu 6d": 1, "the rest": 1}, "states_at_the_fermi_level_per_eV_per_atom_of_its_element": {"Pu 6d": 0.02, "Pu 5f": 3.53, "F 2p": 0.042}}, "structure": {"cell": {"a": 7.163, "b": 11.283, "c": 4.505, "beta": 96.24}, "sites": [["Cs", "2a", 0, 0, 0], ["Pu", "4h", 0, 0.3265, 0.5], ["F", "4g", 0, 0.2756, 0], ["F", "4i", 0.4052, 0, 0.2527], ["F", "8j", 0.1887, 0.1515, 0.5625]], "relaxed_in": "r²SCAN+U (U = 1 eV on Pu)", "starting_structure": "a calculated one from the Alexandria database"}, "ground_state": {"method": "r²SCAN+U", "program": "dft", "energy_above_hull_meV_per_atom": 0, "magnetic_order": "ferromagnetic", "kind_of_order_is_decided_in_this_method": false}, "notes_on_the_results": {"notes": ["Within 1.5 eV of the Fermi level the density of states, per eV and atom and averaged over about 0.1 eV, is highest (0.80) at +1.15 eV. It stays above half of that from +1.02 to +1.23 eV. Unaveraged, it is under 0.002, as in a gap or a very light band, from about −1.52 to −0.12 eV.", "The remaining notes are on the crystal's structure and ground state.", "The ground state's moments on plutonium are the spins alone, without the orbital moments that spin–orbit coupling brings. The real moments on plutonium, and their order, may be quite different, or they may vanish.", "The magnetic order is undecided, since the lowest states are too close to rank with confidence.", "The electrons with a U may settle in several states, and this is the lowest that a search found in this cell.", "The ground state's Fermi level lies about 0.1 eV above a gap of about 1.4 eV, with 1 electron between them for every 11 atoms, and less than 0.1 eV below a gap of about 0.6 eV, with 1 hole between them for every 11 atoms.", "The crystal comes out as a metal with its U, which suits insulators: a U favours moments, and an order of charges or orbitals that would open a gap can be missed."]}, "run_times": {"this_property": ["r²SCAN+U single point with density of states (11 atoms, 288 k-points, 1,815-point k-mesh for the density of states, spin-polarised): 2.7 min on 16 vCPUs (Intel Xeon)."]}}